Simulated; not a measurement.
{"formula": "KCaBiCl6", "space_group": "P-31c", "property": "band gap", "method": {"name": "HSE06, without phonons or spin–orbit coupling, but for the values that name the coupling", "program": "dft", "known_error": "In our tests on 56 compounds of Tl, Pb or Bi, HSE06 without spin–orbit coupling missed the measured gap by 0.5 eV on average, and was usually too wide."}, "notes": ["The change that spin–orbit coupling makes to the gap is from HSE06 made self-consistent with it.", "In our tests on 16 gaps under 4 eV, HSE06 with the coupling was 0.2 eV narrower than measured on average, and it can be 1 eV narrower in an ionic crystal."], "values": {"band_gap_eV": 5.21, "gap_type": "indirect", "valence_top_at": "M", "conduction_bottom_at": "Γ", "least_direct_gap_eV": 5.3, "least_direct_gap_at": "Γ", "band_gap_with_spin_orbit_eV": 4.04, "gap_type_with_spin_orbit": "indirect, but nearly direct", "least_direct_gap_with_spin_orbit_eV": 4.06}, "structure": {"cell": {"a": 7.09, "c": 12.901}, "sites": [["K", "2b", 0, 0, 0], ["Ca", "2c", "1/3", "2/3", 0.25], ["Bi", "2d", "2/3", "1/3", 0.25], ["Cl", "12i", 0.0012, 0.3663, 0.6316]], "relaxed_in": "r²SCAN+rVV10", "starting_structure": "a calculated one from the Alexandria database"}, "ground_state": {"method": "r²SCAN+rVV10", "program": "dft", "energy_above_hull_meV_per_atom": 21, "band_gap_eV": 4.65, "band_gap_with_spin_orbit_eV": 3.49, "magnetic_order": "none"}, "run_times": {"this_property": ["HSE06 single point with band energies, 2 runs (18 atoms, 12 k-points): 17 s (bands at 2 k-points) and 47 s (bands at 3 k-points) on 16 vCPUs.", "HSE06+SOC single point with band energies (18 atoms, 12 k-points, bands at 2 k-points): 3.8 min on 32 vCPUs (Intel Xeon).", "Together these used 2.3 vCPU-hours."]}}